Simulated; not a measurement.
{"formula": "Sr2InO3F", "space_group": "P4/nmm", "property": "lattice thermal conductivity", "of": {"temperature_K": 300}, "method": {"name": "harmonic phonons by finite displacements in r²SCAN", "program": "Our DFT code for the forces and phonopy 4.13 for the interpolation, with our own scripts for the force constants and sums", "known_error": "In our tests of r²SCAN, 11 of 136 crystals with a measured structure had an imaginary mode, and in 7 crystals whose lowest mode was at 20i to 73i cm⁻¹, VASP's lay within 9 cm⁻¹ of it."}, "notes": ["The remaining notes are on the crystal's structure and ground state.", "The gap in r²SCAN is typically 20 to 30% too narrow, by our tests."], "structure": {"origin_choice": 2, "cell": {"a": 4.101, "c": 13.103}, "sites": [["Sr", "2c", 0.25, 0.25, 0.1023], ["Sr", "2c", 0.25, 0.25, 0.3793], ["In", "2c", 0.25, 0.25, 0.7628], ["O", "2c", 0.25, 0.25, 0.9227], ["O", "4f", 0.75, 0.25, 0.2647], ["F", "2c", 0.25, 0.25, 0.5653]], "relaxed_in": "r²SCAN", "starting_structure": "a calculated one from the Open Quantum Materials Database"}, "values": {"conductivity_W_per_m_K": null}, "ground_state": {"method": "r²SCAN", "program": "our DFT code", "energy_above_hull_meV_per_atom": 76, "magnetic_order": "none"}, "notes_on_the_results": {"notes": ["No conductivity was calculated, since the Boltzmann equation needs every phonon to be real.", "There are imaginary modes at 8 of the 8 wavevectors that were calculated. The lowest calculated mode is 118i cm⁻¹ at M. It has 48% of its kinetic energy on O, 36% on F and 14% on Sr, and moves the atoms mostly perpendicular to c. So the crystal would distort at 0 K, unless zero-point motion prevents it. Heat can make such a structure stable, which harmonic phonons can't show."]}, "run_times": {"this_property": ["Our DFT code, r²SCAN single point (14 atoms, 128 k-points): 9 s on 4 vCPUs (AMD EPYC).", "Our DFT code, r²SCAN single point, 54 runs: from 9 s (14 atoms, 128 k-points) to 45 s (56 atoms, 32 k-points) on 16 vCPUs, summing to 20 min.", "Our DFT code, r²SCAN DFPT permittivity and Born charges with their ground state (14 atoms, 50 k-points, further k-points of its own for the field's response): 11 s on 16 vCPUs (AMD EPYC).", "phonopy, phonon spectrum and thermal properties from given force constants (14 atoms): 5 s on 4 vCPUs (Intel Xeon).", "phonopy, phonon density of states from given force constants (14 atoms): 2 s on 4 vCPUs (Intel Xeon).", "Together these used 5.3 vCPU-hours."]}}